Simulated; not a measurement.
{"formula": "TaMnRh2", "space_group": "I4/mmm", "property": "altermagnetism and spin splitting", "method": {"name": "r²SCAN", "program": "dft", "known_error": "Its classing of a given order agreed with a second analysis for all 137 antiferromagnets in our tests, so it is as sure as the calculated order and structure."}, "notes": ["The values leave out spin–orbit coupling.", "The remaining notes are on the crystal's structure and ground state.", "r²SCAN can give a metal moments that are too large, or that the real one lacks, and can choose the wrong order."], "values": {"is_altermagnet": false, "largest_spin_moment_within_a_sphere_μB": 3.97}, "structure": {"cell": {"a": 4.136, "c": 6.96}, "sites": [["Ta", "2a", 0, 0, 0], ["Mn", "2b", 0, 0, 0.5], ["Rh", "4d", 0, 0.5, 0.25]], "relaxed_in": "r²SCAN", "starting_structure": "a calculated one from the Alexandria database"}, "ground_state": {"method": "r²SCAN", "program": "dft", "energy_above_hull_meV_per_atom": 0, "magnetic_order": "antiferromagnetic"}, "notes_on_the_results": {"notes": ["In the calculated order, spins are opposed in all of the Mn–Mn pairs at 4.14 Å and in half at 4.55 Å. The real crystal's pattern can be another.", "It isn't an altermagnet, since a translation takes one spin's atoms to the other's, which makes the two spins' bands the same at every k-point. None of the orders that were searched is one."]}}